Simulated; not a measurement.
{"formula": "Sc6PtAg5", "space_group": "Immm", "property": "relaxed structure and formation energy", "method": {"name": "r²SCAN", "program": "dft", "known_error": "On alloys and other crystals with few anions or none in our tests, it missed measured formation enthalpies by 0.05 eV per atom and volumes by 1.5% on average. Its competing phases and elements may have used any of our builds. Put on one zero, their energies agreed within 0.13 meV per atom in nine of ten, but about one magnetic run in fifty ended in another state."}, "notes": ["A learned potential took the relaxation's first steps, and DFT finished it. No distortion of lower symmetry was looked for, except any that an order of spins or orbitals brings, so the crystal may be unstable against one.", "The values with spin–orbit coupling rest on a further run, with no atom moved. All the others leave it out.", "The hull is built from a list of measured and predicted phases of these elements, in the same method. Most of those were relaxed by a learned potential and then loosely by DFT, which in a few left the potential's cell as it was.", "In our tests the cohesive energies of 22 transition metals missed by 0.4 eV per atom on average, and a compound carries its elements' errors in proportion.", "The states at the Fermi level are averaged over about 0.1 eV.", "A label such as Sc1 counts that element's sites, in the structure's order.", "The formation energy is relative to hcp Sc (ferromagnetic in r²SCAN, unlike the real metal; the moments lower that metal by about 40 meV per Sc atom), fcc Pt and fcc Ag.", "Our list of phases has no other structure of this formula, so none was compared."], "values": {"formation_energy_eV_per_atom": -0.457, "energy_above_hull_meV_per_atom": 11, "cohesive_energy_eV_per_atom": 4.14, "band_gap_eV": 0.0, "states_at_fermi_level_per_eV_per_atom": 0.66, "unenhanced_sommerfeld_coefficient_mJ_per_K2_per_mol_of_atoms": 1.55, "density_g_per_cm3": 7.13, "volume_Å3_per_atom": 19.48, "magnetic_order": "none", "formation_energy_with_spin_orbit_eV_per_atom": -0.458, "band_gap_with_spin_orbit_eV": 0.0, "states_at_fermi_level_with_spin_orbit_per_eV_per_atom": 0.67, "dimensions_of_bonding": 3, "is_polar": false, "nearest_neighbours_Å": {"Sc–Pt": 2.84, "Sc–Ag": 2.9}, "neighbours": {"Sc1": "2 Pt at 2.89 Å, 6 Ag (2 at 2.97, 2 at 2.99 and 2 at 3.00 Å) and 6 Sc (1 at 3.23, 4 at 3.33 and 1 at 3.59 Å)", "Sc2": "1 Pt at 2.84 Å, 7 Ag at 2.90 to 2.99 Å and 6 Sc at 3.31 to 3.51 Å", "Pt": "8 Sc (4 at 2.84 and 4 at 2.89 Å) and 6 Ag (2 at 3.41 and 4 at 3.48 Å)", "Ag1": "8 Sc (4 at 2.90 and 4 at 2.99 Å), 4 Ag at 3.37 Å and 2 Pt at 3.41 Å", "Ag2": "8 Sc (6 at 2.92 and 2 at 3.00 Å) and 4 Ag (2 at 3.30 and 2 at 3.41 Å)", "Ag3": "8 Sc (6 at 2.97 and 2 at 2.99 Å) and 6 Ag (2 at 3.30, 2 at 3.37 and 2 at 3.41 Å)"}, "lowest_mixture_of_other_formulas": [{"formula": "ScAg", "space_group": "Pm-3m", "share_of_atoms": 0.5, "formation_energy_eV_per_atom": -0.266, "structure_is_from": "the Materials Project"}, {"formula": "ScAg2", "space_group": "I4/mmm", "share_of_atoms": 0.25, "formation_energy_eV_per_atom": -0.292, "structure_is_from": "the Materials Project"}, {"formula": "Sc2Pt", "space_group": "Pnma", "share_of_atoms": 0.25, "formation_energy_eV_per_atom": -1.047, "structure_is_from": "the Materials Project"}], "energy_above_that_mixture_meV_per_atom": 11}, "structure": {"cell": {"a": 4.782, "b": 6.819, "c": 14.333}, "sites": [["Sc", "4g", 0, 0.237, 0], ["Sc", "8l", 0, 0.2572, 0.3388], ["Pt", "2b", 0, 0.5, 0.5], ["Ag", "2c", 0.5, 0.5, 0], ["Ag", "4i", 0, 0, 0.1762], ["Ag", "4j", 0.5, 0, 0.3346]], "relaxed_in": "r²SCAN", "before_relaxation": {"source": "a calculated one from the Alexandria database", "space_group": "Immm", "cell": {"a": 4.798, "b": 6.867, "c": 14.437}, "sites": [["Sc", "4g", 0, 0.2367, 0], ["Sc", "8l", 0, 0.2575, 0.3391], ["Pt", "2b", 0, 0.5, 0.5], ["Ag", "2c", 0.5, 0.5, 0], ["Ag", "4i", 0, 0, 0.1765], ["Ag", "4j", 0.5, 0, 0.3347]]}}, "notes_on_the_results": {"notes": ["No lower state came from starting with parallel or opposed spins."]}, "run_times": {"relaxation_and_ground_state": ["The learned potential PET-MAD, first guess at the structure, which DFT may not use (12 atoms): 12 s on 4 vCPUs (AMD EPYC).", "r²SCAN single point, 9 runs (12 atoms): from 11 s (135 k-points, light settings) to 35 s (135 k-points, spin-polarised, light settings) on 4 vCPUs (AMD EPYC), summing to 3.2 min.", "r²SCAN single point, 3 runs: from 12 s (12 atoms, 432 k-points) to 20 s (24 atoms, 72 k-points, spin-polarised, light settings) on 16 vCPUs (AMD EPYC), summing to 50 s.", "r²SCAN relaxation (12 atoms, 160 k-points, 4 steps): 10 s on 16 vCPUs (AMD EPYC).", "r²SCAN single point with band energies (12 atoms, 192 k-points, bands at 175 k-points): 12 s on 16 vCPUs (AMD EPYC).", "r²SCAN single point with density of states (12 atoms, 72 k-points, 576-point k-mesh for the density of states): 12 s on 16 vCPUs (AMD EPYC).", "r²SCAN+SOC single point with density of states (12 atoms, 72 k-points, 576-point k-mesh for the density of states): 34 s on 16 vCPUs (AMD EPYC).", "Together these used 45 vCPU-minutes."]}}